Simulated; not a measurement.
{"formula": "V12CrSi3", "space_group": "Pmmm", "property": "plasma frequency and Fermi velocity", "method": {"name": "r²SCAN", "program": "The DFT code and BoltzTraP2 26.3.1", "known_error": "In our tests on 28 metals, its plasma frequencies missed the measured ones by 13% in the median and were mostly too high, most of all in the magnets Fe and FeSn, at 1.7 and 2.6 times the measured."}, "notes": ["BoltzTraP2 interpolated the bands from 3172 irreducible k-points. The sums over the Fermi surface are at 300 K, without spin–orbit coupling. The plasma frequency is Drude's, unscreened. All electrons are taken to have one mean free path λ, which isn't calculated. Correlations that make electrons heavier are left out.", "These are the figures of the magnetic order that is given, and can change much with that order.", "The remaining notes are on the crystal's structure and ground state.", "r²SCAN puts the magnetic metals Cr, Fe and Co too low in energy beside many of their compounds, so one that has been made can seem unstable, most of all where that element is among its competing phases.", "r²SCAN can give a metal moments that are too large, or that the real one lacks, and can choose the wrong order."], "values": {"plasma_frequency_eV": 2.21, "rms_fermi_velocity_1e5_m_per_s": 1.54, "resistivity_times_mean_free_path_1e-16_ohm_m2": 17.0, "lowest_plasma_frequency_eV": 2.08, "highest_plasma_frequency_eV": 2.39, "resistivity_times_mean_free_path_along_best_axis_1e-16_ohm_m2": 15.0, "resistivity_times_mean_free_path_along_worst_axis_1e-16_ohm_m2": 18.9, "spin_polarisation_of_current_percent": -24}, "structure": {"cell": {"a": 4.668, "b": 4.697, "c": 9.347}, "sites": [["V", "2i", 0.2534, 0, 0], ["V", "2j", 0.2523, 0, 0.5], ["V", "2r", 0, 0.5, 0.1216], ["V", "2r", 0, 0.5, 0.3724], ["V", "4v", 0.5, 0.2545, 0.2487], ["Cr", "1f", 0.5, 0.5, 0], ["Si", "1h", 0.5, 0.5, 0.5], ["Si", "2q", 0, 0, 0.2511]], "relaxed_in": "r²SCAN", "starting_structure": "a calculated one from the Alexandria database"}, "ground_state": {"method": "r²SCAN", "program": "dft", "energy_above_hull_meV_per_atom": 15, "magnetic_order": "ferrimagnetic"}, "notes_on_the_results": {"notes": ["The plasma frequency is 2.39 eV along c, 2.16 along b and 2.08 along a, with a root mean square of 2.21.", "The resistivity times λ is 15.0 × 10⁻¹⁶ Ω m² along c, 17.5 along b and 18.9 along a, with a harmonic mean of 17.0.", "The mean plasma frequency is 1.37 eV for the majority spin and 1.74 eV for the minority spin, which add in squares. In these sums the two spins have 0.42 and 0.59 states per eV and atom, with root-mean-square velocities of 1.47 and 1.58 × 10⁵ m/s. With one relaxation time, the current's spin polarisation is 24%, in favour of the minority spin."]}, "run_times": {"this_property": ["r²SCAN single point with band energies, 17 runs (16 atoms, 448 k-points, spin-polarised): from 43 s (bands at 183 k-points) to 64 s (bands at 453 k-points) on 16 vCPUs (AMD EPYC), summing to 16 min.", "BoltzTraP2, band interpolation and Boltzmann transport, 4 runs (16 atoms): from 6 s (30 bands, 80 irreducible k-points) to 18 s (31 bands, 1,160 irreducible k-points) on 4 vCPUs (AMD EPYC), summing to 41 s.", "BoltzTraP2, band interpolation and Boltzmann transport (16 atoms, 31 bands, 3,172 irreducible k-points): 53 s on 32 vCPUs (AMD EPYC).", "Together these used 4.7 vCPU-hours."]}}